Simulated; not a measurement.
{"formula": "Hf3Mn2Cu", "space_group": "P4/mmm", "property": "plasma frequency and Fermi velocity", "method": {"name": "r²SCAN", "program": "The DFT code and BoltzTraP2 26.3.1", "known_error": "In our tests on 28 metals, its plasma frequencies missed the measured ones by 13% in the median and were mostly too high, most of all in the magnets Fe and FeSn, at 1.7 and 2.6 times the measured."}, "notes": ["BoltzTraP2 interpolated the bands from 198 irreducible k-points. The sums over the Fermi surface are at 300 K, without spin–orbit coupling. The plasma frequency is Drude's, unscreened. All electrons are taken to have one mean free path λ, which isn't calculated. Correlations that make electrons heavier are left out.", "These are the figures of the magnetic order that is given, and can change much with that order.", "The remaining notes are on the crystal's structure and ground state.", "r²SCAN can give a metal moments that are too large, or that the real one lacks, and can choose the wrong order.", "r²SCAN's large moments on Mn made several metals' volumes over 5% too large in our tests."], "structure": {"cell": {"a": 3.193, "c": 10.336}, "sites": [["Hf", "1a", 0, 0, 0], ["Hf", "2g", 0, 0, 0.3395], ["Mn", "2h", 0.5, 0.5, 0.1729], ["Cu", "1d", 0.5, 0.5, 0.5]], "relaxed_in": "r²SCAN", "starting_structure": "a calculated one from the Alexandria database"}, "values": {"plasma_frequency_eV": 4.78, "rms_fermi_velocity_1e5_m_per_s": 4.13, "resistivity_times_mean_free_path_1e-16_ohm_m2": 9.83, "lowest_plasma_frequency_eV": 4.02, "highest_plasma_frequency_eV": 5.11, "resistivity_times_mean_free_path_along_best_axis_1e-16_ohm_m2": 8.22, "resistivity_times_mean_free_path_along_worst_axis_1e-16_ohm_m2": 16.1, "spin_polarisation_of_current_percent": 22}, "ground_state": {"method": "r²SCAN", "program": "dft", "energy_above_hull_meV_per_atom": 111, "magnetic_order": "ferromagnetic"}, "notes_on_the_results": {"notes": ["The plasma frequency is 5.11 eV in the ab plane and 4.02 along c, with a root mean square of 4.78.", "The resistivity times λ is 8.22 × 10⁻¹⁶ Ω m² in the ab plane and 16.1 along c, with a harmonic mean of 9.83.", "The mean plasma frequency is 3.74 eV for the majority spin and 2.97 eV for the minority spin, which add in squares. In these sums the two spins have 0.29 and 0.61 states per eV and atom, with root-mean-square velocities of 5.71 and 3.12 × 10⁵ m/s. With one relaxation time, the current's spin polarisation is 22%, in favour of the majority spin."]}, "run_times": {"this_property": ["r²SCAN single point with band energies, 3 runs (6 atoms, 864 k-points, spin-polarised): from 13 s (bands at 84 k-points) to 14 s (bands at 198 k-points) on 16 vCPUs (AMD EPYC), summing to 40 s.", "BoltzTraP2, band interpolation and Boltzmann transport, 2 runs (6 atoms, 14 bands): 9 s (84 irreducible k-points) and 11 s (198 irreducible k-points) on 4 vCPUs (AMD EPYC).", "Together these used 12 vCPU-minutes."]}}